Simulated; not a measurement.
{"formula": "Cu2AuPSe4", "space_group": "I-42m", "property": "elastic stiffness", "method": {"name": "r²SCAN, from the stresses under small strains with the atoms relaxed, at 0 K", "program": "dft", "known_error": "In our tests of r²SCAN on semiconductors and insulators without moments, the bulk modulus was typically 6% from the measured one (167 crystals), and the shear modulus 4%, mostly too high (57). The strained cells have tetrahedra with Blöchl's correction."}, "notes": ["The values leave out spin–orbit coupling.", "The remaining notes are on the crystal's structure and ground state.", "The ground state's two gaps alone don't show whether spin–orbit coupling has inverted the bands.", "r²SCAN puts Cu's and Ag's filled d levels too high, so such a compound's gap is typically 0.6 to 1.1 eV too narrow, and can close."], "caution": "Some of these results are doubtful; see the notes after them.", "structure": {"cell": {"a": 5.71, "c": 10.594}, "sites": [["Cu", "4d", 0, 0.5, 0.25], ["Au", "2a", 0, 0, 0], ["P", "2b", 0, 0, 0.5], ["Se", "8i", 0.2255, 0.2255, 0.3706]], "relaxed_in": "r²SCAN", "starting_structure": "a calculated one from the Alexandria database"}, "values": {"bulk_modulus_GPa": null, "shear_modulus_GPa": null, "young_modulus_GPa": null, "poisson_ratio": null, "elastically_stable": null, "elastic_constants_GPa": null, "density_g_per_cm3": 6.45}, "ground_state": {"method": "r²SCAN", "program": "dft", "energy_above_hull_meV_per_atom": 58, "magnetic_order": "none"}, "notes_on_the_results": {"notes": ["A strain of about 2% moves atoms by up to 0.89 Å, too far for the stresses to be taken as linear in it, so there are no reliable elastic constants. The crystal is very soft along that motion, or unstable. Atoms of the site Au move furthest, one of them roughly along b, under the strain ε₂ = +2%, ε₅ = −3% (x along a and y in the plane of a and b).", "A linear fit to the stresses all the same gives, in GPa, C₁₁ = 61.8, C₁₂ = 34.8, C₁₃ = 53.0, C₃₃ = 82.9, C₄₄ = 25.1, C₆₆ = 37.4 (atoms relaxed under strains of about 2%, x along a and y in the plane of a and b). Hill's mean of those gives a bulk modulus of 50.8 GPa and a shear modulus of 18.8 GPa. These numbers may be far off, and don't count as results."]}, "run_times": {"this_property": ["r²SCAN relaxation in a fixed cell for the elastic constants, 4 runs (8 atoms, 12×12×12 k-mesh): from 27 s (6 steps) to 47 s (12 steps) on 16 vCPUs (AMD EPYC), summing to 2.6 min."]}}